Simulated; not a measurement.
{"title": "Te (adatom) + Sb (top layer) → Te (top layer) + Sb (adatom), on GaSb(110), with its path", "sort": "an adatom's exchange into the top layer", "process": "epitaxy on GaSb from the vapour, or its doping, pretreatment or contamination", "equation": "Te (adatom) + Sb (top layer) → Te (top layer) + Sb (adatom)", "surface": "GaSb(110): unreconstructed, and the face of cleavage rather than the usual one of growth. It is clean. Before the step it holds one adatom, in the lowest place that was found outside the top layer. The displaced atom ends wherever the lowest path that was found leaves it, which needn't be its own lowest place.", "series": [{"series": "an adatom's exchange into the top layer, as the dopant changes (its sublattice: anion sites; crystal: GaSb; face: (110); cover: none)", "what_changes": "the dopant", "here": "Te"}, {"series": "an adatom's exchange into the top layer, as the crystal changes (dopant: Te; its sublattice: anion sites; face: (110); cover: none)", "what_changes": "the crystal", "here": "GaSb"}], "method": {"slab": "The slab has 5 atomic layers, and was built at the bulk's r²SCAN+rVV10 lattice constants. Its lowest layer is held, as is the underside's ending of H. The top's reconstruction and cover were chosen, and weren't tested against others. For this record DFT relaxed all but the 24 held atoms of the slab's 73 (Ga₃₀Sb₃₀H₁₂Te), in a periodic cell of 12.95 by 12.21 Å at 90° (1.58 nm²) that is 25 Å high.", "dft": "Plane-wave PAW DFT in our DFT code, with a cutoff of 510 eV (around which the plane waves fade out), a 2×2 mesh of k-points shifted from Γ by 0.5 and 0.5 of a step, Gaussian smearing of 0.02 eV and a dipole correction. Structures were converged on r²SCAN+rVV10's own forces, to 0.03 eV/Å unless a doubt says otherwise, by our optimiser, in which a learned potential only chooses the next point. Each energy is then a single point with a search for lower electronic states, magnetic ones included. The values in HSE06-D3(BJ), rev-vdW-DF2 and RPBE are such single points on r²SCAN+rVV10's structures, and not those methods' own minima or saddles. RPBE has no dispersion term, so can put a state that dispersion binds, as it does a large adsorbed molecule, far too high.", "search": "Paths were searched with the potential PET-MAD (PET-MAD-S 1.6, learned from r²SCAN without spin), with D3(BJ) added. It relaxed 30 chains of images to 6 given ends, and found 30 paths, repeats included. DFT's path ran on past the finished exchange, to an end that was little or no lower, and that tail is left out. 2 of the lowest paths were then tried in DFT. The record gives one that runs downhill from the gas if there is one, and otherwise the lowest, preferring those without side reactions. Each saddle has a negative curvature in DFT, and was followed down on both sides. A lower path, or another reaction altogether, may exist.", "zero_point_terms": "They are harmonic, from the vibrations of 6 atoms at and around the reacting bonds, with all the others held. Each is for r²SCAN+rVV10's own states, and needn't suit a method whose value is between others. ", "warnings": "The optimiser's points go through the program's interface for dynamics, which can warn of a trajectory's energy whenever the search jumps to an unrelated structure. A real change of electronic state at a given structure shows against its single point, and is then listed as a doubt."}, "known_errors": ["This sort of step hasn't been checked against measurements. Where 17 of our saddles' energies from the gas were set against experiments, mostly for small molecules on silicon and metals, r²SCAN+rVV10 was off by 0.38 eV on average (70% of their mean size), and too low in 16. On the same structures the error was 0.30 eV (55%) in rev-vdW-DF2, 0.28 eV (51%) in RPBE.", "In 94 random steps of this kind, a second search with two to four times the tries found a path more than 0.1 eV lower, or one with no barrier, in 6, where barriers averaged 1.0 eV. Six slower ones hadn't ended, and neither search can find a mechanism that wasn't among its routes.", "On our structures, mostly of non-metals, VASP's single points repeated 133 of r²SCAN+rVV10's barriers to 0.008 eV on average (1% of their mean size), and 159 reaction energies to 0.012 eV (1%). A finer k-mesh moved such values by under 0.01 eV on average (under 1%), and by 0.17 eV at most.", "Energies are electronic ones, extrapolated to no smearing, with no zero-point, thermal or entropy terms and no spin–orbit coupling. They hold for this slab and coverage, and the slab's size wasn't varied for this case."], "reacting_bonds": {"site_and_mechanism": "the Te adatom takes a top Sb atom's place, and pushes it out onto the surface"}, "outcome": "Two saddles were found on the path.", "values": [{"quantity": "barrier", "definition": "The energy of saddle 1 less that of the surface before the step. It's the path's largest rise from a minimum to a later saddle.", "eV": {"r²SCAN+rVV10": 0.69, "HSE06-D3(BJ)": 0.67, "rev-vdW-DF2": 0.66, "RPBE": 0.71}, "agreement": "The slab's 3 methods with dispersion span 0.03 eV, or 4% of r²SCAN+rVV10's value.", "zero_point_term_to_add_eV": {"r²SCAN+rVV10": -0.01}}, {"quantity": "reverse barrier", "definition": "The energy of saddle 1 less that of the path's end. It's the largest such rise on the way back from the path's end.", "eV": {"r²SCAN+rVV10": 0.96, "HSE06-D3(BJ)": 0.94, "rev-vdW-DF2": 0.99, "RPBE": 1.09}, "agreement": "The slab's 3 methods with dispersion span 0.05 eV, or 5% of r²SCAN+rVV10's value.", "zero_point_term_to_add_eV": {"r²SCAN+rVV10": -0.01}}, {"quantity": "reaction energy", "definition": "The energy of the path's end less that of the surface before the step. It's negative where the step releases energy. The product is the minimum in which this path ends, and may not be the lowest.", "eV": {"r²SCAN+rVV10": -0.27, "HSE06-D3(BJ)": -0.27, "rev-vdW-DF2": -0.33, "RPBE": -0.37}, "agreement": "The slab's 3 methods with dispersion agree on the sign, and span 0.06 eV, or 22% of r²SCAN+rVV10's value. RPBE, without dispersion, has the same sign as r²SCAN+rVV10.", "zero_point_term_to_add_eV": {"r²SCAN+rVV10": 0.0}}], "rate_constants": {"about": "log₁₀ of rates in s⁻¹ over one saddle at one site, by harmonic transition-state theory. Each takes its method's energies, and r²SCAN+rVV10's quantum vibrations of the atoms that the zero-point terms cover, with those under 50 cm⁻¹ raised to that. The spread is that of the methods with dispersion. It isn't the whole error, since tunnelling, other paths, anharmonic motion and the other atoms' entropy are left out. None is given where a barrier is too low for the theory, or from a molecule that the method binds by under 3kT. They haven't been checked against measurements, and aren't rates of growth or etching.", "tables": [{"of": "From the surface before the step over saddle 1.", "rates": [{"celsius": 400, "log10_per_second": {"r²SCAN+rVV10": 7.6, "HSE06-D3(BJ)": 7.7, "rev-vdW-DF2": 7.9, "RPBE": 7.4}, "spread_in_decades": 0.3}, {"celsius": 550, "log10_per_second": {"r²SCAN+rVV10": 8.5, "HSE06-D3(BJ)": 8.7, "rev-vdW-DF2": 8.8, "RPBE": 8.4}, "spread_in_decades": 0.3}, {"celsius": 700, "log10_per_second": {"r²SCAN+rVV10": 9.2, "HSE06-D3(BJ)": 9.3, "rev-vdW-DF2": 9.4, "RPBE": 9.1}, "spread_in_decades": 0.2}]}, {"of": "Backwards from the path's end over saddle 1. ", "rates": [{"celsius": 400, "log10_per_second": {"r²SCAN+rVV10": 5.7, "HSE06-D3(BJ)": 5.8, "rev-vdW-DF2": 5.5, "RPBE": 4.7}, "spread_in_decades": 0.3}, {"celsius": 550, "log10_per_second": {"r²SCAN+rVV10": 7.0, "HSE06-D3(BJ)": 7.1, "rev-vdW-DF2": 6.8, "RPBE": 6.2}, "spread_in_decades": 0.3}, {"celsius": 700, "log10_per_second": {"r²SCAN+rVV10": 7.9, "HSE06-D3(BJ)": 8.0, "rev-vdW-DF2": 7.7, "RPBE": 7.2}, "spread_in_decades": 0.3}]}]}, "notes": ["Where two minima follow each other on the path, the saddle between them wasn't located. They can differ in conformation or in bonding."], "states": {"about": "All of these are r²SCAN+rVV10's, unless a key names another method. An atom's number is its place in the cell, and a bonded neighbour is any atom within about 1.3 times the sum of the covalent radii, which at a saddle can be a mere contact. Energies count from the surface before the step, with any arriving gas far away. An imaginary wavenumber is from DFT's curvature along a direction that the optimiser's model gave, so its size is a lower limit. A slab's gap and edges are those of the whole thin slab at its k-points, surface states and underside included, so they aren't the material's own. Those points omit Γ, so they can overstate even the slab's gap, and serve only to compare states. The dipole is the whole cell's, and is positive where its positive end is on top.", "in_order": [{"state": "the surface before the step", "is": "a minimum", "energy_eV": 0.0, "bonded_neighbours_Å": {"Sb4": "Ga7 2.65, Ga16 2.66, Ga8 2.73, Te73 2.80", "Te73": "Ga1 2.76, Sb4 2.80"}, "bader_charges_e": {"Sb4": -0.17, "Te73": -0.41}, "gap_eV": {"r²SCAN+rVV10": 1.13, "HSE06-D3(BJ)": 1.47}, "band_edges_from_the_vacuum_eV": {"r²SCAN+rVV10": {"highest_filled": -5.18, "lowest_empty": -4.04}, "HSE06-D3(BJ)": {"highest_filled": -5.32, "lowest_empty": -3.85}}, "dipole_e_Å": -0.1}, {"state": "the path's start", "is": "a minimum", "energy_eV": 0.0}, {"state": "intermediate 1", "is": "a minimum", "energy_eV": 0.09, "other_bonds_since_the_reactants": "Ga2–Te73 formed"}, {"state": "saddle 1", "is": "a saddle", "energy_eV": 0.69, "imaginary_wavenumber_per_cm": 56, "bonded_neighbours_Å": {"Sb4": "Ga8 2.62, Ga7 2.62, Ga16 3.20, Te73 2.78", "Te73": "Ga16 2.75, Sb4 2.78"}, "bader_charges_e": {"Sb4": -0.16, "Te73": -0.46}, "gap_eV": {"r²SCAN+rVV10": 1.21, "HSE06-D3(BJ)": 1.54}, "dipole_e_Å": -0.04, "other_bonds_since_the_reactants": "Ga16–Te73 formed, and Ga1–Te73 and Sb4–Ga16 parted"}, {"state": "intermediate 2", "is": "a minimum", "energy_eV": 0.1, "other_bonds_since_the_reactants": "Ga7–Te73, Ga8–Te73 and Ga16–Te73 formed, and Ga1–Te73 and Sb4–Ga16 parted"}, {"state": "saddle 2", "is": "a saddle", "energy_eV": 0.21, "imaginary_wavenumber_per_cm": 62, "bonded_neighbours_Å": {"Sb4": "Ga8 2.68, Ga7 2.68, Te73 3.08", "Te73": "Ga16 2.70, Ga8 2.87, Ga7 2.87, Sb4 3.08"}, "bader_charges_e": {"Sb4": -0.05, "Te73": -0.53}, "gap_eV": {"r²SCAN+rVV10": 0.93, "HSE06-D3(BJ)": 1.28}, "dipole_e_Å": -0.05, "other_bonds_since_the_reactants": "Ga7–Te73, Ga8–Te73 and Ga16–Te73 formed, and Ga1–Te73 and Sb4–Ga16 parted"}, {"state": "the path's end", "is": "a minimum", "energy_eV": -0.27, "bonded_neighbours_Å": {"Sb4": "Ga8 2.81, Ga7 2.81, Sb10 2.94", "Te73": "Ga16 2.61, Ga7 2.71, Ga8 2.71"}, "bader_charges_e": {"Sb4": -0.09, "Te73": -0.55}, "gap_eV": {"r²SCAN+rVV10": 1.18, "HSE06-D3(BJ)": 1.51}, "dipole_e_Å": -0.02, "other_bonds_since_the_reactants": "Sb4–Sb10, Ga7–Te73, Ga8–Te73 and Ga16–Te73 formed, and Ga1–Te73, Sb4–Ga16 and Sb4–Te73 parted"}]}, "structures": {"about": "Positions in Å of the reacting groups and the atoms that hold them, with the vacuum along +z. The slab is periodic in its plane, so two bonded atoms may be printed a cell apart. The minima and saddles are r²SCAN+rVV10's.", "the path's start": "Ga1 0.33 0.07 15.93; Sb4 1.96 4.27 15.94; Ga7 -0.29 5.61 15.52; Ga8 4.39 5.45 15.58; Sb10 2.19 10.41 16.31; Ga16 2.13 2.92 13.64; Te73 1.37 2.05 17.54", "saddle 1": "Ga1 -0.02 -0.46 15.58; Sb4 2.16 4.98 16.53; Ga7 -0.15 5.62 15.47; Ga8 4.46 5.61 15.47; Sb10 2.16 10.46 16.31; Ga16 2.16 2.74 14.24; Te73 2.16 2.23 16.94", "saddle 2": "Ga1 -0.01 -0.63 15.56; Sb4 2.16 6.80 17.47; Ga7 0.14 6.00 15.90; Ga8 4.18 6.00 15.90; Sb10 2.16 10.21 16.24; Ga16 2.16 2.90 13.76; Te73 2.16 3.98 16.23", "the path's end": "Ga1 -0.12 -0.65 15.56; Sb4 2.16 7.68 17.50; Ga7 0.29 6.20 16.01; Ga8 4.03 6.20 16.01; Sb10 2.16 10.22 16.01; Ga16 2.16 2.86 13.80; Te73 2.16 4.23 16.02"}, "run_times": ["relaxations with the learned potential PET-MAD and D3(BJ), 6 runs (73 atoms): 24 to 105 s each on 8 vCPUs (AMD EPYC, Intel Xeon).", "r²SCAN+rVV10 relaxation in our DFT code, with the learned potential PET-MAD choosing the steps, 8 runs (73 atoms): 69 to 113 s each on 16 vCPUs (AMD EPYC).", "r²SCAN+rVV10 single point in our DFT code, with a search for lower electronic states, 20 runs (73 atoms): 106 to 420 s each on 16 vCPUs (AMD EPYC, Intel Xeon).", "search for the step's paths with the learned potential PET-MAD and D3(BJ), 2 runs (73 atoms): 1,267 to 2,996 s each on 16 vCPUs (AMD EPYC).", "r²SCAN+rVV10 search for saddles and their ends in our DFT code, with the learned potential PET-MAD choosing the steps, 2 runs (73 atoms): 2,385 to 4,530 s each on 16 vCPUs (AMD EPYC, Intel Xeon).", "rev-vdW-DF2 single point in our DFT code, with a search for lower electronic states (73 atoms): 115 s on 16 vCPUs (AMD EPYC).", "RPBE single point in our DFT code, with a search for lower electronic states (73 atoms): 139 s on 16 vCPUs (AMD EPYC).", "HSE06-D3(BJ) single point in our DFT code, with a search for lower electronic states (73 atoms): 959 s on 16 vCPUs (AMD EPYC).", "rev-vdW-DF2 single points on 3 structures in our DFT code, with a search for lower electronic states, 2 runs (73 atoms): 310 to 318 s each on 16 vCPUs (AMD EPYC).", "RPBE single points on 3 structures in our DFT code, with a search for lower electronic states, 2 runs (73 atoms): 307 to 313 s each on 16 vCPUs (AMD EPYC).", "HSE06-D3(BJ) single points on 3 structures in our DFT code, with a search for lower electronic states, 2 runs (73 atoms): 81 to 88 s each on one H100.", "r²SCAN+rVV10 force constants by finite differences in our DFT code, 7 runs (73 atoms): 499 to 1,447 s each on 16 vCPUs (AMD EPYC, Intel Xeon)."]}